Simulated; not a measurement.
{"formula": "AgBiSeS", "space_group": "P6_3mc", "property": "Bader charges", "method": {"name": "r²SCAN+rVV10, with Bader's analysis of the density", "program": "our DFT code", "known_error": "In our tests on over 100 crystals, our DFT code's and VASP's mean charges of an element differed by 0.01 e in the median, and by about 0.3 e at most, in perchlorates, where our DFT code's match a calculation with all the electrons."}, "notes": ["A Bader charge is not an oxidation state: in a salt it's usually smaller, and in an alloy it also counts how the atoms share the space.", "Our own script averages the atoms' charges, and gives any maximum of the density on a bond between two like atoms of a non-metal or metalloid to those atoms.", "The values leave out spin–orbit coupling.", "The remaining notes are on the crystal's structure and ground state.", "r²SCAN+rVV10 puts Cu's and Ag's filled d levels too high, so such a compound's gap is typically 0.6 to 1.1 eV too narrow, and can close.", "With spin–orbit coupling a gap in r²SCAN+rVV10 is usually too narrow, so it needn't be nearer the real one than the gap without."], "structure": {"cell": {"a": 4.143, "c": 13.876}, "sites": [["Ag", "2a", 0, 0, 0], ["Bi", "2b", "1/3", "2/3", 0.2227], ["Se", "2b", "1/3", "2/3", 0.5909], ["S", "2a", 0, 0, 0.3233]], "relaxed_in": "r²SCAN+rVV10", "starting_structure": "a calculated one from the Alexandria database"}, "values": {"mean_charges_e": {"Ag": 0.37, "Bi": 1.27, "Se": -0.78, "S": -0.87}, "mean_basin_volumes_Å3": {"Ag": 23.4, "Bi": 22.8, "Se": 27.6, "S": 29.3}}, "ground_state": {"method": "r²SCAN+rVV10", "program": "our DFT code", "energy_above_hull_meV_per_atom": 24, "magnetic_order": "none"}, "run_times": {"this_property": ["Our DFT code, r²SCAN+rVV10 single point with Bader charges (8 atoms, 243 k-points): 22 s on 4 vCPUs (AMD EPYC)."]}}